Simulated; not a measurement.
{"formula": "Ba4BiSbO", "space_group": "I4mm", "property": "lattice thermal conductivity", "of": {"temperature_K": 600}, "method": {"name": "the phonons' Boltzmann equation with three-phonon, four-phonon and isotope scattering, and wave-like tunnelling between branches, on forces from r²SCAN+rVV10", "program": "The DFT code, phono3py 4.13 and FourPhonon 1.3, with our own scripts for the force constants", "known_error": "In our test of r²SCAN near 300 K on 7 crystals with such strongly damped phonons, it was typically a factor of 1.4 from the measured value, and mostly too low."}, "notes": ["Bi and Sb are ordered here on sites with like surroundings, over which a real sample may mix them at random. The conductivity is the ordered model's. Scattering by disorder is left out, so the disordered alloy's may be several times lower, above all where it mixes unlike masses.", "The conductivity is a mean over directions, for the perfect lattice as it is at 0 K, whether or not that survives to this temperature.", "The force constants were fitted to the forces in 148 randomly displaced supercells, with Born charges found by perturbation theory with r²SCAN.", "The strongest bonds set the cubic forces' share, which says little of a loosely held atom.", "The carriers' medians are weighted by the heat that each mode carries, and that of the free path needn't be the product of the other two. These medians follow whichever modes still carry the heat, so more scattering can raise them.", "Branches are counted from the lowest at each wavevector.", "The phonons' mesh has 1,350 wavevectors, and a listed mode's share of the heat is that of all its equivalent wavevectors together. The modes nearest Γ also stand for the longer waves that the mesh misses, so their shares, and those of the lowest frequencies, depend on the mesh. The four-phonon rates are sampled at random, so the lifetime and share of a mode that is scattered mostly that way can be far off.", "Tunnelling between branches is in the conductivity, and is left out of the shares of the heat and of the medians.", "An element's sites are numbered in the order in which the structure lists them.", "Wavevectors q are in the reciprocal axes of the conventional cell.", "The vibrations are calculated without spin–orbit coupling, which can shift them with such heavy atoms.", "The remaining notes are on the crystal's structure and ground state.", "The ground state's two gaps alone don't show whether spin–orbit coupling has inverted the bands.", "Without spin–orbit coupling, the gap in r²SCAN+rVV10 of a compound of Pb, Bi or Po can be far wider than the real one, as it is in PbTe and Bi₂Te₃.", "With spin–orbit coupling a gap in r²SCAN+rVV10 is usually too narrow, unless the bands are inverted, so it needn't be nearer the real one than the gap without."], "caution": "Some of these results are doubtful; see the notes after them.", "values": {"conductivity_W_per_m_K": 0.68, "conductivity_by_axis_W_per_m_K": {"a": 0.77, "b": 0.77, "c": 0.49}, "isotopically_pure_conductivity_W_per_m_K": 0.68, "conductivity_in_100_nm_grains_W_per_m_K": 0.59, "conductivity_by_axis_within_one_100_nm_grain_W_per_m_K": {"a": 0.68, "b": 0.68, "c": 0.41}, "frequency_below_which_heat_is_carried_in_100_nm_grains_cm-1": {"50%": 36, "90%": 132}, "percent_of_heat_by_the_lowest_three_branches_in_100_nm_grains": 65, "lattice_thermal_diffusivity_mm2_per_s": 0.6, "isochoric_heat_capacity_MJ_per_m3_K": 1.12, "heat_carriers": {"median_free_path_nm": 8.8, "median_speed_km_per_s": 1.6, "median_lifetime_ps": 5.2, "percent_of_heat_capacity_that_carries_half_the_heat": 1.5}, "frequency_below_which_heat_is_carried_cm-1": {"50%": 32, "90%": 114}, "percent_of_heat_by_frequency_cm-1": {"0 to 25": 36, "25 to 50": 35, "50 to 75": 12, "75 to 100": 6, "100 to 125": 2, "125 to 150": 2, "150 to 175": 0, "175 to 200": 0, "200 to 225": 0, "225 to 250": 2, "over 250": 4}, "percent_of_heat_by_branch": {"1": 27, "2": 21, "3": 22, "4": 2, "5": 3, "6": 1, "7 to 21": 24}, "modes_that_carry_the_most_heat": [{"branch": 1, "at": "q = (1/15, 0, 0)", "equivalent_wavevectors": 4, "frequency_cm-1": 7, "speed_km_per_s": 1.8, "lifetime_ps": 94, "percent_of_heat": 4.0}, {"branch": 3, "at": "q = (1/15, 0, 1/3)", "equivalent_wavevectors": 8, "frequency_cm-1": 22, "speed_km_per_s": 2.9, "lifetime_ps": 9.9, "percent_of_heat": 2.6}, {"branch": 3, "at": "q = (1/15, 0, 0)", "equivalent_wavevectors": 4, "frequency_cm-1": 14, "speed_km_per_s": 3.3, "lifetime_ps": 17, "percent_of_heat": 2.5}, {"branch": 3, "at": "q = (1/15, 1/15, 1/3)", "equivalent_wavevectors": 8, "frequency_cm-1": 26, "speed_km_per_s": 2.9, "lifetime_ps": 9.3, "percent_of_heat": 2.1}, {"branch": 3, "at": "q = (2/15, 1/15, 1/3)", "equivalent_wavevectors": 16, "frequency_cm-1": 35, "speed_km_per_s": 2.8, "lifetime_ps": 6.3, "percent_of_heat": 2.0}, {"branch": 2, "at": "q = (1/15, 0, 1/3)", "equivalent_wavevectors": 8, "frequency_cm-1": 13, "speed_km_per_s": 1.8, "lifetime_ps": 18, "percent_of_heat": 1.9}, {"branch": 3, "at": "q = (0, 0, 1/3)", "equivalent_wavevectors": 2, "frequency_cm-1": 19, "speed_km_per_s": 3.1, "lifetime_ps": 18, "percent_of_heat": 1.7}, {"branch": 1, "at": "q = (1/15, 1/15, 0)", "equivalent_wavevectors": 4, "frequency_cm-1": 10, "speed_km_per_s": 1.8, "lifetime_ps": 45, "percent_of_heat": 1.7}], "heat_capacity_weighted_anharmonic_linewidth_percent_of_frequency": 7.3, "cubic_forces_at_classical_thermal_displacements_percent_of_harmonic": 27, "four_phonon_percent_of_heat_carrying_phonons_scattering": 15, "tunnelling_percent_of_conductivity": 19}, "structure": {"cell": {"a": 5.237, "c": 18.701}, "sites": [["Ba", "2a", 0, 0, 0], ["Ba", "2a", 0, 0, 0.3462], ["Ba", "4b", 0, 0.5, 0.1625], ["Bi", "2a", 0, 0, 0.8028], ["Sb", "2a", 0, 0, 0.5291], ["O", "2a", 0, 0, 0.1426]], "relaxed_in": "r²SCAN+rVV10", "starting_structure": "a calculated one, made by putting other elements into a structure from the Materials Project or the Crystallography Open Database and relaxing it with the learned potential PET-OMat"}, "ground_state": {"method": "r²SCAN+rVV10", "program": "dft", "energy_above_hull_meV_per_atom": 0, "magnetic_order": "none"}, "notes_on_the_results": {"notes": ["The conductivity would be 20% higher without four-phonon scattering, and unchanged in the relaxation-time approximation.", "Our own correction for the longest sound waves, which phono3py's mesh samples poorly, gives 8% of the conductivity.", "The grains' walls are taken to scatter every phonon. The conductivity in grains includes 0.13 W/(m K) of tunnelling, which was calculated again with the walls' scattering added to the modes' widths. The values by axis within one grain include tunnelling.", "Tunnelling isn't calculated again for the mean values without four-phonon scattering and with one isotope of each element, but is held at 0.13 W/(m K).", "By the fitted force constants, the lowest optical mode at Γ is 48 cm⁻¹, moving the atoms mostly perpendicular to c, with 47% of its kinetic energy on Ba (19% on Ba2 and 18% on Ba1), 41% on Bi and 12% on Sb; and the lowest mode of the waves that double the cell, at the zone-boundary point q = (0, 0, 1), is 23 cm⁻¹, moving the atoms mostly perpendicular to c, with 56% of its kinetic energy on Ba (40% on Ba3 and 10% on Ba1), 28% on Bi and 15% on Sb. Under 40 cm⁻¹ the fit can be off by tens of cm⁻¹, and can hide a weak instability. A mode can be low because its atoms are heavy, so these shares needn't show which atom is held most loosely.", "At 600 K its phonons are strongly damped. Heat then also shifts their frequencies, which is left out, and can change the value by a third or more.", "A separate calculation of its harmonic spectrum, by frozen waves, found no imaginary mode at its own wavevectors."]}, "run_times": {"this_property": ["Drawing of randomly displaced supercells: 1 s on 4 vCPUs (AMD EPYC).", "r²SCAN+rVV10 single point, 148 runs: from 7 s (28 atoms, 2×2×2 k-mesh) to 23 s (35 atoms, 2×2×2 k-mesh) on 16 vCPUs (AMD EPYC), summing to 29 min.", "r²SCAN+rVV10 single point, 4 runs (21 atoms, 8 k-points): 19 s each on 4 vCPUs (AMD EPYC), summing to 76 s.", "r²SCAN DFPT permittivity and Born charges with their ground state (7 atoms, 100 k-points, 600-point k-mesh for the density and further k-points of its own for the field's response): 1.8 min on 4 vCPUs (Intel Xeon 6975P-C).", "phono3py and FourPhonon, phonon Boltzmann transport with three-phonon scattering and randomly sampled four-phonon processes, after a fit of force constants to given forces (7 atoms, 1,350 three-phonon q-points): 4.5 min on 16 vCPUs (AMD EPYC).", "Together these used 9.2 vCPU-hours."]}}